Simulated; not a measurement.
{"formula": "AgBr2Cl5", "space_group": "P1", "property": "relaxed structure and formation energy", "method": {"name": "r²SCAN+rVV10", "program": "dft", "known_error": "On layered crystals in our tests, it missed measured formation enthalpies by 0.08 eV per atom and volumes by 1.9% on average. Its competing phases and elements may have used any of our builds. Put on one zero, their energies agreed within 0.13 meV per atom in nine of ten, but about one magnetic run in fifty ended in another state."}, "notes": ["The hull is built from a list of measured and predicted phases of these elements, in the same method. Most of those were relaxed by a learned potential and then loosely by DFT, which in a few left the potential's cell as it was.", "In our tests the cohesive energies of 22 transition metals missed by 0.4 eV per atom on average, and a compound carries its elements' errors in proportion.", "A label such as Br1 counts that element's sites, in the structure's order.", "The formation energy is relative to fcc Ag, solid Br₂ and Cl₂ molecules.", "r²SCAN+rVV10 puts Cu's and Ag's filled d levels too high, so such a compound's gap is typically 1 to 2 eV too narrow, and can close."], "caution": "Some of these results are doubtful; see the notes after them.", "values": {"formation_energy_eV_per_atom": -0.236, "energy_above_hull_meV_per_atom": 71, "cohesive_energy_eV_per_atom": 1.82, "band_gap_eV": 1.56, "gap_is_direct": false, "least_direct_gap_eV": 1.72, "density_g_per_cm3": 3.5, "volume_Å3_per_atom": 26.37, "magnetic_order": "none", "dimensions_of_bonding": 2, "is_polar": true, "nearest_neighbours_Å": {"Cl–Cl": 2.15, "Br–Cl": 2.23, "Ag–Cl": 2.47}, "neighbours": {"Ag": "6 Cl (2 at 2.47 to 2.49 and 4 at 2.85 to 3.44 Å, the nearest two 158° apart) and 2 Br at 3.05 and 3.49 Å [1 more Cl at 3.70 Å]", "Br1": "3 Cl (1 at 2.38, 1 at 2.42 and 1 at 2.59 Å)", "Br2": "1 Cl at 2.23 Å and 2 Ag at 3.05 and 3.49 Å", "Cl1 and Cl5": "1 Br at 2.38 to 2.42 Å and 1 Ag at 2.47 to 2.49 Å (Br–Cl–Ag 107 to 118°)", "Cl2": "1 Cl at 2.15 Å and 1 Ag at 3.08 Å (Cl–Cl–Ag 100°)", "Cl3": "1 Cl at 2.15 Å and 1 Br at 2.59 Å (Cl–Cl–Br 175°)", "Cl4": "1 Br at 2.23 Å and 1 Ag at 2.85 Å (Br–Cl–Ag 133°)"}, "lowest_mixture_of_other_formulas": [{"formula": "BrCl", "space_group": "Cmcm", "share_of_atoms": 0.5, "formation_energy_eV_per_atom": -0.132, "structure_is_from": "the Materials Project"}, {"formula": "Ag3Cl5", "space_group": "C2/m", "share_of_atoms": 0.333, "formation_energy_eV_per_atom": -0.621, "structure_is_by_analogy": true}, {"formula": "Cl2", "space_group": "Cmce", "share_of_atoms": 0.167, "formation_energy_eV_per_atom": -0.207, "structure_is_from": "the Materials Project"}], "energy_above_that_mixture_meV_per_atom": 71}, "structure": {"cell": {"a": 5.528, "b": 7.176, "c": 6.4, "alpha": 65.78, "beta": 65.97, "gamma": 77.19}, "sites": [["Ag", "1a", 0, 0, 0], ["Br", "1a", 0.4576, 0.4989, 0.0847], ["Br", "1a", 0.9017, 0.0734, 0.5362], ["Cl", "1a", 0.0177, 0.6326, 0.252], ["Cl", "1a", 0.4087, 0.9398, 0.312], ["Cl", "1a", 0.4375, 0.7272, 0.6555], ["Cl", "1a", 0.4904, 0.1892, 0.7099], ["Cl", "1a", 0.9078, 0.3761, -0.0978]], "relaxed_in": "r²SCAN+rVV10", "before_relaxation": {"source": "a calculated one from the Alexandria database", "space_group": "P1", "cell": {"a": 5.466, "b": 8.02, "c": 8.186, "alpha": 62.14, "beta": 81.87, "gamma": 70.08}, "sites": [["Ag", "1a", 0, 0, 0], ["Br", "1a", 0.4646, 0.449, 0.1881], ["Br", "1a", 0.7027, 0.077, 0.6975], ["Cl", "1a", 0.065, 0.6506, 0.257], ["Cl", "1a", 0.145, 0.912, 0.5687], ["Cl", "1a", 0.3189, 0.6926, 0.8332], ["Cl", "1a", 0.3201, 0.2093, 0.8094], ["Cl", "1a", 0.8829, 0.2395, 0.145]]}}, "notes_on_the_results": {"notes": ["DFT reaches this structure both by itself and after a learned potential has taken the relaxation's first steps. No distortion of lower symmetry was looked for, except any that an order of spins or orbitals brings, so the crystal may be unstable against one.", "The crystal's relaxation moved far from the starting structure.", "Through its 6 Cl, Ag shares an edge with 1 Br, and corners with 2 Ag (Ag–Cl–Ag 116°) and 2 Br. Through its 3 Cl, Br1 shares an edge with 1 Ag, and a corner with 1 Ag. Through its 1 Cl, Br2 shares a corner with 1 Ag.", "The strongest bonds, judged by their lengths, form layers, and the shortest contact between those is Ag–Cl at 3.08 Å.", "No moments survive from a start with parallel spins.", "The band gap is indirect, from a point near k = (0.32, −0.14, 0.51) to the zone-boundary point k = (0.5, 0.5, 0). The least direct gap lies at a point near k = (−0.2, 0.13, 0.4). Here k is in the reciprocal axes of the conventional cell."]}, "run_times": {"relaxation_and_ground_state": ["The learned potential PET-MAD, first guess at the structure, which DFT may not use (8 atoms): 21 s on 4 vCPUs (AMD EPYC).", "r²SCAN+rVV10 single point (8 atoms, 48 k-points, spin-polarised): 52 s on 4 vCPUs (Intel Xeon).", "r²SCAN+rVV10 single point (8 atoms, 45 k-points, spin-polarised): 23 s on 16 vCPUs (Intel Xeon).", "r²SCAN+rVV10 relaxation, 4 runs (8 atoms): from 9 s (36 k-points, 5 steps) to 21 s (36 k-points, 13 steps) on 16 vCPUs (Intel Xeon), summing to 62 s.", "r²SCAN+rVV10 single point with band energies, 3 runs (8 atoms, 48 k-points): from 7 s (bands at 60 k-points) to 9 s (bands at 191 k-points) on 16 vCPUs (Intel Xeon), summing to 24 s.", "Together these used 34 vCPU-minutes."]}}